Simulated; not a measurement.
{"defect": "interstitial H", "place": "0.3 Å into the InP from interface 2, the lower cation-terminated (001) face of InP under Al₂O₃", "stack": "Al₂O₃ on In-terminated InP(001)", "series": ["interstitial H in a stack of Al₂O₃ on In-terminated InP(001), by its depth at interface 2, the lower cation-terminated (001) face of InP under Al₂O₃"], "model": "The clean cell has 262 atoms and is 11.8 × 11.8 Å in the plane. It repeats 19 Å of InP and 13 Å of amorphous Al₂O₃, with no vacuum. The cell is a periodic stack of 19 Å of InP(001), at its own r²SCAN lattice in the plane, and 13 Å of amorphous Al₂O₃, of about 3.2 g/cm³. The channel's two faces have 34 In–O and 2 In–H bonds. The film has just enough oxygen to close every shell. The learned potentials NEP89 and PET-MAD melted the film and cooled it over about 140 ps, with restraints that kept the faces' chosen bonds, the layers and a small dipole, and kept it from crystallising. It was chosen from several such quenches for a clean gap and a weak field in the channel, in r²SCAN, as Al₂O₃ on cation-terminated In₀.₅Ga₀.₅As(001), whose elements were then changed. r²SCAN made and undid 12 defects in it, to let it settle, and relaxed its atoms and its period. A real interface has many local structures, and this is only one model. The disorder of so small a cell leaves a built-in field of about 0.5 V/nm in the film, in HSE06, which shifts its levels with depth.", "method": "Plane-wave PAW DFT in our DFT code, with waves that fade out about a cutoff of 510 eV and end at 561, the one k-point (¼, ¼, ¼) and 0.01 eV of Gaussian smearing. The meta-GGA r²SCAN and the screened hybrid HSE06 each relaxed all the atoms, at a fixed lattice. The learned potential PET-MAD, which knows no charge, relaxed 78 starts near this site and proposed 32 forms. Rough neutral single points, and then the relaxed states' orbitals, suggested which charges could be stable with the Fermi level between about -1.4 and 2.9 eV on HSE06's scale below. No charge past ±4 was tried, nor past ±2 in a cell that differs from the clean one only by an O atom or an added H. r²SCAN relaxed the likeliest forms, and some that were built by rule, with the charge +1, 0 or −1. In each charge that it held, it also relaxed any new form among the lowest two that another learned potential found from those forms and 32 or more distortions. That search had two rounds, whose starts and forms are counted together, repeats included. The second had more and other distortions, and handed up to twice as many forms to r²SCAN. HSE06 relaxed the lowest of them and further starts, with the charge +1, 0 or −1. Each charge's lowest state was then solved again, in every functional, with a free spin and a search for lower electronic states. A charge counts only if it stays at the defect. Its periodic images are removed by this study's own solution of Komsa and Pasquarello's model, with a Gaussian charge and a fitted dipole between layers of calculated permittivity, lined up at the far atoms. As a check, HSE06 relaxed each state again in a cell of twice the area, without that search. A layer's band edges are calculated apart, in the same functional on a k-mesh, and lined up by the potential at its inner atoms. They are the bulk material's, and lack a thin layer's confinement, though a monolayer's are those of the lone sheet. A crystal's have r²SCAN's shift from spin–orbit coupling, which nothing else has, and a glass's lie in the tails of its bands. No energy has vibrations or temperature.", "known_errors": "Against 10 measured levels of dangling bonds at Si and SiC under SiO₂, HSE06 was 0.58 eV off on average (28% of the gap). That failed our check, as it did no better between like cases than predicting no change. On Si its +1/0 levels were on average 0.31 eV too low (28%), and its 0/−1 levels 0.13 eV too high (12%). On SiC those of a C adatom over a second-layer C, which may not be the measured centre, were 2.01 eV too high (62%). Against 46 measured levels of main-group defects in bulk crystals, placed in the middle of such stacks' channels, HSE06 gave a value for 43, and was 0.13 eV off on average (7% of the gap). That missed our marks, but beat predicting no change between like cases. Against 24 measured levels of transition metals placed likewise, HSE06 was 0.18 eV off on average (13% of the gap). That passed our check. Against 9 measured levels in insulators, which are less surely assigned, HSE06 gave a value for 7, and was 0.54 eV off on average (8% of the insulator's calculated gap), mostly too low. That missed our marks, but beat predicting no change between like cases. Against 36 measured valence offsets at insulators, HSE06 was 0.73 eV off on average (36% of their size), mostly too low. That missed our marks, but beat predicting no change between like cases. HSE06's isotropic hyperfine couplings were a median of 22% from 9 measured ones. That missed our marks, but beat predicting no change between like cases. This stack's HSE06 barrier for electrons from the valence edge of InP into amorphous Al₂O₃, as a mean over its interfaces, is 0.16 eV (4%) over the median of 2 laboratories' measurements, which span 0.6 eV. A 4×4 k-mesh moved r²SCAN's formation energies of seven defects by up to 0.03 eV (about 1%) in a stack on Si that is 12 Å wide, and a Si vacancy's by 0.18 eV (about 5%) in one of 11 Å. The search for forms had one round unless the method says two, and it can miss a lower one, above all in a glass. After one round, a harder search put some charge over 0.1 eV lower in r²SCAN in 18 of 70 random defects, by 0.55 eV on average (19% of those formation energies) and up to 1.3. After two, a third round did so in 8 of 50 others, by 0.47 eV on average (23% of those formation energies) and up to 1.0. A state with fewer than two unpaired electrons had our DFT code's light search for lower electronic states, and its standard one lowered none of 180 such states. In 139 defects, VASP's r²SCAN levels on the same structures differed by 0.02 eV on average (0.8% of the first layer's HSE06 gap).", "notes": ["In HSE06's charge +1 and 0 the stack has rebonded well beyond the defect, and an atom over 5 Å away has moved by over 1 Å. Its energy and levels include that rearrangement.", "In HSE06's charge 0 and −1 the H is no atom or hydride, but still a proton on an anion, and each electron beyond charge +1 lies on the stack's own atoms beside it.", "A cell of twice the area moves HSE06's energy of charge −1 by +0.18 eV, so the values aren't converged to better than that.", "At a level outside the gap of InP, one of the two charges would in time give its carrier to those bands. It stays at the defect here, since this thin cell's gap is wider or its own atoms hold it."], "conventions": "Edges, levels and orbitals count from each functional's own valence edge of InP, where that layer comes nearest to the defect. A formation energy has the Fermi level there, and exchanges atoms with H₂ molecules. Atoms keep their numbers in the clean stack. The near atoms' places count from the defect's centre, with z across the layers. Each is at its periodic image nearest that, so a bond may cross the cell's edge. An IAO charge is an atom's charge in our DFT code's intrinsic atomic orbitals. A distortion includes any shift of whole layers against each other, which so small a cell can exaggerate.", "band_edges_eV": {"HSE06": {"InP": {"valence": 0.0, "conduction": 1.32}, "amorphous Al₂O₃": {"valence": -1.31, "conduction": 4.13}}, "HISS": {"InP": {"valence": 0.0, "conduction": 1.7}, "amorphous Al₂O₃": {"valence": -1.76, "conduction": 4.75}}, "TASK": {"InP": {"valence": 0.0, "conduction": 1.78}, "amorphous Al₂O₃": {"valence": -0.84, "conduction": 5.28}}, "r²SCAN": {"InP": {"valence": 0.0, "conduction": 1.0}, "amorphous Al₂O₃": {"valence": -0.76, "conduction": 3.61}}, "G₀W₀ from HSE06, in the bulk crystal, on HSE06's scale, with no like correction to the defect's levels": {"known_error": "G₀W₀'s edges aren't shown to be better than the hybrids'. It has no vertex terms or vibrations, its gap of Si is 1.41 eV, or 26% over the 1.12 measured at room temperature, and a start from r²SCAN made seven crystals' gaps 6 to 15% narrower.", "InP": {"valence": -0.57, "conduction": 0.9}}}, "lowest held charges as the Fermi level rises through the gap of InP": {"HSE06": ["+1"], "HISS": ["+1"], "TASK": ["+1", "0"], "r²SCAN": ["+1"]}, "charge_transition_levels": [{"charges": "+1/0", "eV": {"HSE06": 1.6, "HISS": 1.91, "TASK": 1.55, "r²SCAN": 1.29}, "against InP": {"over the conduction edge": ["HSE06", "HISS", "r²SCAN"], "in the gap": ["TASK"]}, "in_HSE06": {"both_charges_can_be_the_lowest": true, "mass_weighted_distortion_angstrom_root_u": 5.5, "note": "The two charges differ in their bonds, so the distortion and any relaxation energy include that rebonding, which may have a barrier.", "from the edges of InP, eV": {"over_valence": 1.6, "under_conduction": -0.28}, "from the edges of amorphous Al₂O₃, eV": {"over_valence": 2.91, "under_conduction": 2.53}, "at the fixed atoms of charge 0": {"vertical_level_eV": 1.11, "relaxation_energy_eV": 0.5}, "eV in a cell of twice the area": 1.63}}, {"charges": "0/−1", "eV": {"HSE06": 1.72, "HISS": 1.93, "TASK": 1.78, "r²SCAN": 1.5}, "against InP": {"over the conduction edge": ["HSE06", "HISS", "r²SCAN"], "in the gap": ["TASK"]}, "in_HSE06": {"both_charges_can_be_the_lowest": true, "mass_weighted_distortion_angstrom_root_u": 10.8, "that without the shift of the whole InP against the rest": 9.2, "note": "The two charges differ in their bonds, so the distortion and any relaxation energy include that rebonding, which may have a barrier.", "note_on_the_distortion": "Its largest move is H122's, about 7 Å from the defect, and may be a rearrangement of the stack's own. The atoms within 5 Å of the defect give 5.1 Å√u.", "from the edges of InP, eV": {"over_valence": 1.72, "under_conduction": -0.4}, "from the edges of amorphous Al₂O₃, eV": {"over_valence": 3.03, "under_conduction": 2.41}, "at the fixed atoms of charge −1": {"vertical_level_eV": 1.14, "relaxation_energy_eV": 0.58}, "eV in a cell of twice the area": 1.88}}], "U = E(q+1) + E(q−1) − 2E(q), in eV, by q": {"0": {"HSE06": 0.12, "HISS": 0.02, "TASK": 0.24, "r²SCAN": 0.21}}, "charge_states": [{"charge": "+1", "formation_energy_eV": {"HSE06": -1.52, "HISS": -1.65, "r²SCAN": -1.22}, "in_HSE06": {"net_spin_moment_mu_B": 0, "atoms": [{"atom": "H263", "bonds_angstrom": {"O128": 0.962}, "iao_charge": 0.38}, {"atom": "In1", "bonds_angstrom": {"O119": 2.077, "O251": 2.103, "P9": 2.557, "P16": 2.594}, "bond_angles_degrees": [84.2, 100.7, 103.9, 105.1, 106.7, 149.4], "iao_charge": 0.88, "iao_charge_in_the_clean_stack": 0.93}, {"atom": "O121", "bonds_angstrom": {"Al258": 1.781, "Al197": 1.788, "In2": 2.278}, "bond_angles_degrees": [96.0, 110.0, 125.8], "iao_charge": -0.87, "iao_charge_in_the_clean_stack": -0.89}, {"atom": "In3", "bonds_angstrom": {"O123": 2.119, "O118": 2.129, "P11": 2.545, "P14": 2.564}, "bond_angles_degrees": [88.8, 98.4, 104.1, 113.4, 119.5, 127.6], "iao_charge": 0.87, "iao_charge_in_the_clean_stack": 0.9}, {"atom": "O128", "bonds_angstrom": {"H263": 0.962, "Al140": 1.907, "In8": 2.208}, "bond_angles_degrees": [99.2, 100.3, 110.8], "iao_charge": -0.77, "iao_charge_in_the_clean_stack": -0.87}], "new_bonds_angstrom": {"In2–O121": 2.28, "In3–O118": 2.13, "In5–H122": 2.04, "In8–O175": 2.3, "O128–H263": 0.96, "O165–Al213": 2.23, "Al220–O228": 2.0}, "broken_bonds_angstrom": {"In1–O121": 2.9, "In3–O128": 2.53}, "largest_move_of_a_host_atom_angstrom": {"within 5 Å": 0.61, "beyond": 1.25}, "included_correction_for_periodic_images_eV": 0.04, "near_atoms_angstrom": {"H263": [0.04, 0.01, 0.01], "O128": [0.64, 0.74, -0.15], "Al140": [0.72, 1.14, -2.02], "In8": [-0.6, 2.42, 0.56], "P15": [-1.97, 0.61, 1.69], "In3": [2.69, -0.72, 0.14], "O123": [2.24, 0.03, -1.78], "P14": [1.16, -2.09, 1.68], "O117": [-1.34, -2.44, -1.06], "O175": [-0.65, 2.34, -1.74], "O169": [-0.5, 0.24, -2.99], "In7": [-2.82, -1.19, -0.04], "In24": [-0.35, -0.68, 3.19], "In6": [-0.14, -3.68, 0.18], "O127": [-3.39, -0.14, -1.7], "Al221": [-1.61, 1.61, -3.4], "O178": [1.46, 2.21, -3.27], "P16": [1.23, 3.77, 1.68], "O118": [3.65, -2.53, -0.44], "P11": [4.08, 0.68, 1.75], "Al197": [2.9, -3.71, -1.53], "O251": [2.24, 4.62, -1.83], "O119": [4.4, 3.65, -0.34], "In1": [2.9, 5.01, 0.13], "In2": [5.38, -3.84, 0.22], "O121": [4.28, -4.84, -1.51], "P9": [4.01, -5.22, 1.8], "Al258": [5.41, -5.14, -2.86]}}, "change of HSE06's formation energy in a cell of twice the area, eV": 0.0, "higher_forms_without_the_electronic_search": {"r²SCAN": [{"eV_higher": 0.36, "net_spin_moment_mu_B": 0, "new_bonds_angstrom": {"O165–Al213": 2.21, "O175–H263": 0.97, "Al220–O228": 2.03}}, {"eV_higher": 0.4, "net_spin_moment_mu_B": 0, "new_bonds_angstrom": {"O175–H263": 1.02}, "broken_bonds_angstrom": {"In3–O128": 3.46, "Al140–O175": 2.81}}, {"eV_higher": 0.44, "net_spin_moment_mu_B": 0, "new_bonds_angstrom": {"O175–H263": 0.97}}, {"eV_higher": 0.62, "net_spin_moment_mu_B": 0, "new_bonds_angstrom": {"O127–H263": 0.99}, "broken_bonds_angstrom": {"O127–Al206": 2.58}}]}}, {"charge": "0", "formation_energy_eV": {"HSE06": 0.08, "HISS": 0.27, "r²SCAN": 0.08}, "in_HSE06": {"net_spin_moment_mu_B": 1, "atoms": [{"atom": "H263", "bonds_angstrom": {"O128": 0.964}, "iao_charge": 0.38}, {"atom": "In7", "bonds_angstrom": {"O127": 2.137, "O117": 2.327, "P10": 2.72, "P15": 2.747}, "bond_angles_degrees": [93.3, 96.8, 104.8, 107.7, 122.2, 129.9], "iao_charge": 0.61, "iao_charge_in_the_clean_stack": 0.88}, {"atom": "In1", "bonds_angstrom": {"O119": 2.094, "O251": 2.098, "P9": 2.558, "P16": 2.609}, "bond_angles_degrees": [84.4, 98.8, 104.9, 105.4, 106.6, 150.4], "iao_charge": 0.88, "iao_charge_in_the_clean_stack": 0.93}, {"atom": "O121", "bonds_angstrom": {"Al258": 1.779, "Al197": 1.79, "In2": 2.316}, "bond_angles_degrees": [95.2, 111.1, 126.0], "iao_charge": -0.88, "iao_charge_in_the_clean_stack": -0.89}, {"atom": "O132", "bonds_angstrom": {"Al154": 1.752, "Al218": 1.813, "Al244": 2.093}, "bond_angles_degrees": [85.3, 126.0, 128.1], "iao_charge": -0.9, "iao_charge_in_the_clean_stack": -0.89}, {"atom": "Al152", "bonds_angstrom": {"O189": 1.735, "O160": 1.755, "O229": 1.793, "O131": 1.819}, "bond_angles_degrees": [85.7, 101.6, 104.4, 111.9, 112.3, 135.2], "iao_charge": 1.34, "iao_charge_in_the_clean_stack": 1.33}], "new_bonds_angstrom": {"In2–O121": 2.32, "In3–O118": 2.13, "In5–H122": 2.05, "In8–O175": 2.33, "O128–H263": 0.96, "O165–Al213": 2.04, "Al218–O254": 2.01, "Al220–O228": 2.0}, "broken_bonds_angstrom": {"In1–O121": 2.87, "O132–Al152": 2.61}, "largest_move_of_a_host_atom_angstrom": {"within 5 Å": 0.66, "beyond": 1.25}, "hirshfeld_spins": {"In7": 0.3, "P10": 0.1, "O117": 0.09, "P15": 0.09}, "hyperfine_couplings_MHz": [{"atom": "In7", "isotope": "In-115", "isotropic": 6487.8, "principal_values": [6451.5, 6463.4, 6548.5]}, {"atom": "P10", "isotope": "P-31", "isotropic": 516.7, "principal_values": [486.9, 494.2, 569.1]}, {"atom": "P15", "isotope": "P-31", "isotropic": 514.1, "principal_values": [491.4, 499.1, 551.8]}, {"atom": "In23", "isotope": "In-115", "isotropic": 505.5, "principal_values": [485.7, 489.0, 541.7]}], "localised_orbitals": [{"eV": 1.27, "spin": "up", "filling": 1.0, "share_on_the_near_atoms": 0.55, "largest_shares": {"In7": 0.27, "P10": 0.11, "P15": 0.1, "O117": 0.09}}], "included_correction_for_periodic_images_eV": -0.04, "near_atoms_angstrom": {"H263": [0.0, 0.0, 0.0], "O128": [0.64, 0.71, -0.13], "Al140": [0.76, 1.13, -1.99], "In8": [-0.61, 2.41, 0.61], "P15": [-2.04, 0.69, 1.72], "In3": [2.67, -0.73, 0.18], "O123": [2.28, 0.04, -1.76], "P14": [1.15, -2.08, 1.73], "O175": [-0.63, 2.31, -1.72], "O169": [-0.44, 0.21, -2.96], "O117": [-1.11, -2.51, -1.22], "In7": [-2.72, -1.29, -0.07], "In24": [-0.42, -0.62, 3.17], "In6": [-0.11, -3.65, 0.2], "O127": [-3.51, -0.25, -1.75], "Al221": [-1.54, 1.57, -3.37], "O178": [1.47, 2.2, -3.27], "P16": [1.23, 3.8, 1.67], "Al197": [2.9, -3.71, -1.52], "P10": [-4.81, -2.15, 1.43], "O251": [2.23, 4.63, -1.85], "O119": [4.41, 3.63, -0.37], "In1": [2.91, 5.02, 0.1], "In2": [5.37, -3.81, 0.27], "O121": [4.29, -4.84, -1.49], "P9": [3.98, -5.22, 1.81], "Al218": [-4.16, 1.03, -5.35], "O160": [-2.63, -2.34, -6.3], "O131": [-0.44, -2.05, -7.31], "O132": [-4.3, -0.28, -6.6], "O189": [-1.89, 0.5, -7.65], "Al152": [-2.05, -1.22, -7.53], "Al258": [5.41, -5.15, -2.84], "Al244": [-4.41, -2.35, -6.3], "Al154": [-5.63, -0.51, -7.71], "O229": [-2.51, -1.75, -9.18]}}, "change of HSE06's formation energy in a cell of twice the area, eV": 0.02, "higher_forms_without_the_electronic_search": {"r²SCAN": [{"eV_higher": 0.36, "net_spin_moment_mu_B": 1, "new_bonds_angstrom": {"O165–Al213": 2.1, "O175–H263": 0.97, "Al220–O228": 2.04}}, {"eV_higher": 0.44, "net_spin_moment_mu_B": 1, "new_bonds_angstrom": {"O175–H263": 1.02}, "broken_bonds_angstrom": {"In3–O128": 3.45, "Al140–O175": 2.81}}, {"eV_higher": 0.86, "net_spin_moment_mu_B": 1, "new_bonds_angstrom": {"P15–H263": 1.42, "O165–Al213": 2.16}, "broken_bonds_angstrom": {"In7–P15": 3.63}}]}}, {"charge": "−1", "formation_energy_eV": {"HSE06": 1.8, "HISS": 2.2, "r²SCAN": 1.58}, "in_HSE06": {"net_spin_moment_mu_B": 0, "atoms": [{"atom": "H263", "bonds_angstrom": {"O128": 0.967}, "iao_charge": 0.38}, {"atom": "In3", "bonds_angstrom": {"O123": 2.115, "O118": 2.165, "P14": 2.548, "P11": 2.583}, "bond_angles_degrees": [91.7, 94.6, 103.4, 115.5, 119.3, 128.4], "iao_charge": 0.86, "iao_charge_in_the_clean_stack": 0.9}, {"atom": "O128", "bonds_angstrom": {"H263": 0.967, "Al140": 1.914, "In8": 2.203}, "bond_angles_degrees": [97.9, 106.8, 111.0], "iao_charge": -0.76, "iao_charge_in_the_clean_stack": -0.87}, {"atom": "O132", "bonds_angstrom": {"Al154": 1.748, "Al218": 1.821, "Al244": 2.084}, "bond_angles_degrees": [85.6, 125.7, 127.9], "iao_charge": -0.9, "iao_charge_in_the_clean_stack": -0.89}, {"atom": "Al152", "bonds_angstrom": {"O189": 1.736, "O160": 1.751, "O229": 1.793, "O131": 1.818}, "bond_angles_degrees": [86.1, 100.5, 103.6, 111.9, 112.6, 136.0], "iao_charge": 1.34, "iao_charge_in_the_clean_stack": 1.33}], "new_bonds_angstrom": {"In3–O118": 2.17, "O128–H263": 0.97, "O165–Al213": 2.02, "Al218–O254": 1.99, "Al220–O228": 2.04}, "broken_bonds_angstrom": {"In3–O128": 2.56, "O132–Al152": 2.62}, "largest_move_of_a_host_atom_angstrom": {"within 5 Å": 0.67, "beyond": 0.58}, "localised_orbitals": [{"eV": 1.29, "spin": "both", "filling": 1.0, "share_on_the_near_atoms": 0.57, "largest_shares": {"In7": 0.3, "P10": 0.12, "O117": 0.1, "P15": 0.08}}], "included_correction_for_periodic_images_eV": 0.01, "near_atoms_angstrom": {"H263": [-0.04, 0.12, 0.01], "O128": [0.62, 0.81, -0.14], "Al140": [0.71, 1.08, -2.04], "In8": [-0.44, 2.47, 0.85], "In3": [2.64, -0.73, 0.19], "O123": [2.22, -0.03, -1.76], "P15": [-2.05, 0.82, 1.8], "In7": [-2.56, -1.37, -0.07], "P14": [1.12, -2.06, 1.75], "O175": [-0.69, 2.22, -1.89], "O117": [-0.81, -2.54, -1.41], "O169": [-0.45, 0.12, -3.02], "In24": [-0.43, -0.54, 3.19], "In6": [-0.11, -3.62, 0.16], "O127": [-3.49, -0.29, -1.79], "Al221": [-1.57, 1.51, -3.4], "O178": [1.48, 2.13, -3.31], "O118": [3.63, -2.53, -0.49], "P11": [4.01, 0.76, 1.8], "Al218": [-4.17, 0.97, -5.34], "O160": [-2.64, -2.4, -6.33], "O131": [-0.45, -2.12, -7.36], "O132": [-4.31, -0.34, -6.59], "Al152": [-2.06, -1.28, -7.54], "O189": [-1.9, 0.44, -7.68], "Al244": [-4.43, -2.4, -6.28], "Al154": [-5.64, -0.57, -7.69], "O229": [-2.51, -1.8, -9.2]}}, "change of HSE06's formation energy in a cell of twice the area, eV": 0.18, "higher_forms_without_the_electronic_search": {"HSE06": [{"eV_higher": 0.2, "net_spin_moment_mu_B": 0, "new_bonds_angstrom": {"In7–H263": 1.78, "O165–Al213": 2.29}}], "r²SCAN": [{"eV_higher": 0.1, "net_spin_moment_mu_B": 0, "new_bonds_angstrom": {"In7–H263": 1.78, "O165–Al213": 2.21}}, {"eV_higher": 0.17, "net_spin_moment_mu_B": 0, "new_bonds_angstrom": {"In4–H263": 1.96, "In7–H263": 1.85, "In8–O175": 2.44, "O132–Al244": 2.08, "O165–Al213": 2.03, "Al218–O254": 1.99, "Al220–O228": 1.99}, "broken_bonds_angstrom": {"In7–O117": 3.65, "O132–Al152": 2.61}}, {"eV_higher": 0.29, "net_spin_moment_mu_B": 0, "new_bonds_angstrom": {"O165–Al213": 2.06, "O175–H263": 0.97, "Al220–O228": 2.06}}, {"eV_higher": 0.35, "net_spin_moment_mu_B": 0, "new_bonds_angstrom": {"O165–Al213": 2.13, "O175–H263": 0.97}}, {"eV_higher": 0.41, "net_spin_moment_mu_B": 0, "new_bonds_angstrom": {"P15–H263": 1.41, "O165–Al213": 2.11}, "broken_bonds_angstrom": {"In7–P10": 3.35, "In7–P15": 3.44}}]}}], "agreement_of_the_functionals": {"formation_energies_of_one_sign": "3 of 3"}, "run_times": ["r²SCAN relaxation in our DFT code, 26 runs (262 to 263 atoms): 101 to 1,225 s each on 16 vCPUs (AMD EPYC, AMD EPYC 9755, Intel Xeon, Intel Xeon 6975P-C).", "search of the defect's forms with the learned potential PET-MAD, 2 runs (263 atoms): 332 to 424 s each on 16 vCPUs (Intel Xeon).", "r²SCAN single point with a search for lower states in our DFT code (262 atoms): 168 s on 16 vCPUs (AMD EPYC).", "r²SCAN rough single points on the proposed forms in our DFT code, 8 runs (263 atoms): 130 to 266 s each on 16 vCPUs (AMD EPYC, AMD EPYC 9755, Intel Xeon).", "relaxations with a learned potential, and not DFT, 6 runs (263 atoms): 9 to 32 s each on one shared H100.", "r²SCAN relaxation in our DFT code, 4 runs (262 to 263 atoms): 14 to 27 s each on one H100.", "r²SCAN single point with a search for lower states in our DFT code, 3 runs (263 atoms): 13 to 16 s each on one H100.", "HSE06 relaxation in our DFT code (262 atoms): 233 s on 32 vCPUs (AMD EPYC).", "HSE06 single point with a search for lower states in our DFT code (262 atoms): 54 s on one H200.", "HSE06 relaxation in our DFT code, 7 runs (263 to 525 atoms): 18 to 118 s each on one H100.", "HSE06 single point with a search for lower states in our DFT code, 5 runs (263 atoms): 45 to 58 s each on one H100.", "HISS single point with a search for lower states in our DFT code, 3 runs (263 atoms): 62 to 66 s each on one H100.", "HISS single point with a search for lower states in our DFT code (262 atoms): 61 s on one H200.", "TASK single point with a search for lower states in our DFT code, 3 runs (263 atoms): 14 to 20 s each on one H100.", "TASK single point with a search for lower states in our DFT code (262 atoms): 163 s on 16 vCPUs (AMD EPYC).", "HSE06 relaxation in our DFT code (524 atoms): 54 s on one H200."]}